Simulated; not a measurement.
{"formula": "SnS2", "space_group": "R-3m", "property": "Seebeck coefficient against doping and temperature", "of": {"carriers": "electrons"}, "method": {"name": "Boltzmann equation at a constant relaxation time, on r²SCAN's bands with spin–orbit coupling and without rVV10", "program": "The DFT code and BoltzTraP2 26.3.1", "known_error": "In our only tests with gaps over 1 eV in r²SCAN, on three oxides and TiCoSb, whose gaps reach 2.2 eV, it fell short of all 14 measured coefficients, typically by a third. Our checks add no k-points between the lines that a note describes, so a value can occasionally be off by several times what they show, above all where many bands cross near an edge, as in a supercell."}, "notes": ["Each mass is that of one parabolic band with as many electrons and the same conductivity or Seebeck coefficient.", "The values without an axis are for grains of all orientations side by side.", "While one sign of carrier conducts, the coefficient depends on how the relaxation time changes with energy, and not on its length. The second set of values has scattering in proportion to the density of states, which in doped crystals missed measurements by more, nearly always falling short, and sometimes had the wrong sign.", "The highest power factor is sought among the dopings of 10¹⁷ to 10²¹ per cm³ that give the coefficient the carriers' own sign, and leave the Fermi level within 0.5 eV of the gap.", "Doping only moves the Fermi level in the static crystal's bands, which is crude at 10²¹ per cm³. Phonon drag and polarons are left out, and whether the crystal can be so doped or so heated isn't calculated.", "The remaining notes are on the crystal's structure and ground state.", "The gap in r²SCAN+rVV10 is typically 20 to 30% too narrow, by our tests."], "structure": {"cell": {"a": 3.661, "c": 53.699}, "sites": [["Sn", "3a", 0, 0, 0], ["Sn", "6c", 0, 0, 0.4445], ["S", "6c", 0, 0, 0.1385], ["S", "6c", 0, 0, 0.2494], ["S", "6c", 0, 0, 0.3606]], "relaxed_in": "r²SCAN+rVV10", "starting_structure": "a calculated one from the Materials Cloud three-dimensional crystals database, as copied in the data set Massive Atomic Diversity"}, "values": {"net_doping_per_cm3": [1e+18, 1e+19, 1e+20, 1e+21], "seebeck_coefficient_microvolt_per_K": {"300 K": [-568, -371, -184, -45], "600 K": [-652, -454, -258, -88], "900 K": [-699, -500, -304, -123]}, "seebeck_coefficient_with_scattering_by_density_of_states_microvolt_per_K": {"300 K": [-525, -328, -148, -31], "600 K": [-614, -416, -224, -60], "900 K": [-661, -463, -267, -89]}, "seebeck_coefficient_by_axis_microvolt_per_K": {"a": {"300 K": [-572, -374, -186, -46], "600 K": [-655, -457, -262, -90], "900 K": [-702, -504, -307, -125]}, "c": {"300 K": [-540, -343, -160, -17], "600 K": [-616, -418, -223, -49], "900 K": [-654, -456, -259, -74]}}, "conductivity_over_relaxation_time_1e18_per_ohm_m_s": {"300 K": [0.052, 0.52, 5.1, 47], "600 K": [0.05, 0.5, 5.0, 46], "900 K": [0.048, 0.48, 4.8, 45]}, "conductivity_over_relaxation_time_by_axis_1e18_per_ohm_m_s": {"a": {"300 K": [0.07, 0.7, 7.0, 68], "600 K": [0.069, 0.69, 6.9, 66], "900 K": [0.068, 0.68, 6.7, 64]}, "c": {"300 K": [0.016, 0.16, 1.4, 7.2], "600 K": [0.012, 0.12, 1.1, 6.8], "900 K": [0.0096, 0.095, 0.91, 6.1]}}, "undoped_seebeck_coefficient_microvolt_per_K": {"900 K": -566}, "undoped_seebeck_coefficient_with_scattering_by_density_of_states_microvolt_per_K": {"900 K": -915}, "undoped_seebeck_coefficient_by_axis_microvolt_per_K": {"a": {"900 K": -785}, "c": {"900 K": 501}}, "undoped_conductivity_over_relaxation_time_1e18_per_ohm_m_s": {"900 K": 0.00079}, "undoped_conductivity_over_relaxation_time_by_axis_1e18_per_ohm_m_s": {"a": {"900 K": 0.00099}, "c": {"900 K": 0.0004}}, "undoped_carriers_of_each_sign_per_cm3": {"900 K": 1.3e+16}, "fermi_level_above_the_conduction_band_bottom_eV": {"300 K": [-0.11, -0.05, 0.03, 0.2], "600 K": [-0.27, -0.15, -0.02, 0.19], "900 K": [-0.45, -0.27, -0.08, 0.17]}, "conductivity_mass_in_electron_masses": {"300 K": [0.54, 0.54, 0.55, 0.59], "600 K": [0.56, 0.56, 0.57, 0.61], "900 K": [0.58, 0.58, 0.59, 0.63]}, "seebeck_mass_in_electron_masses": {"300 K": [1.8, 1.8, 1.8, 1.5], "600 K": [1.7, 1.7, 1.7, 1.6], "900 K": [1.6, 1.6, 1.6, 1.5]}, "highest_power_factor_over_relaxation_time_1e10_W_per_m_K2_s": {"300 K": 18, "600 K": 43, "900 K": 70}, "doping_at_that_power_factor_per_cm3": {"300 K": 2e+20, "600 K": 4e+20, "900 K": 6e+20}, "seebeck_coefficient_at_that_power_factor_microvolt_per_K": {"300 K": -142, "600 K": -155, "900 K": -155}, "gap_of_these_bands_eV": 1.71}, "ground_state": {"method": "r²SCAN+rVV10", "program": "dft", "energy_above_hull_meV_per_atom": 0, "magnetic_order": "none"}, "notes_on_the_results": {"notes": ["The bands have a gap of 1.71 eV, against a gap of 1.70 eV without spin–orbit coupling.", "The sums count the calculated bands' states within 1.2 eV of the band edges, with BoltzTraP2's limit on the Fermi function's argument (fd._FD_XMAX) set to 60. For the second set, our script finds the mean squared velocity at each energy in bins of 0.005 meV, on up to eight randomly shifted k-meshes.", "BoltzTraP2 interpolated the bands from 1,002 k-points that symmetry leaves distinct, and misses further points near the edges by about 1 meV. The crystal's lattice planes lie up to 17.9 Å apart, so each k-point near a band edge was put on a line of 16 across the zone, at right angles to those planes. As a check, the sums were repeated with lines of half as many, and with a Fourier series that is smoother from one line to the next, each time with other random shifts. That changes the given tables of Seebeck coefficients and conductivities by 3% or less, with a coefficient's size taken as at least 86 μV/K and at most 500.", "The undoped values hang on the gap, and the coefficient above all on the assumption that electrons and holes have the same relaxation time. At 900 K they hold only for a perfect crystal, since a real one's defects can outnumber so few carriers. At 300 and 600 K so few carriers cross the gap that they aren't given."]}, "run_times": {"this_property": ["r²SCAN single point, 2 runs (9 atoms): 4 s (49 k-points) and 8 s (200 k-points) on 4 vCPUs (AMD EPYC).", "r²SCAN single point with band energies, 2 runs (9 atoms, 49 k-points): 6 s (bands at 28 k-points) and 8 s (bands at 39 k-points) on 4 vCPUs (AMD EPYC).", "r²SCAN+SOC single point with band energies, 6 runs (9 atoms, 49 k-points): from 8 s (bands at 28 k-points) to 92 s (bands at 239 k-points) on 16 vCPUs, summing to 4.8 min.", "BoltzTraP2, band interpolation and Boltzmann transport, 3 runs (9 atoms, 17 bands): from 40 s (506 irreducible k-points) to 1.7 min (1,002 irreducible k-points) on 4 vCPUs (AMD EPYC), summing to 3.4 min.", "Together these used 93 vCPU-minutes."]}}